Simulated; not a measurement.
{"formula": "UO", "space_group": "C2/m", "property": "the f ion's valence, multiplet and levels, and the gap that they leave", "method": {"name": "the Hubbard-I limit, starting from the crystal as relaxed in r²SCAN+U (U = 1 eV on uranium)", "program": "Elk 10.2.4; Quantum ESPRESSO 7.5 for the free ion's tabulated level and orbital", "run_in": "PBEsol", "as_run": ["Hubbard-I limit, from all-electron PBEsol without spin in Elk, with U's 5f electrons held in its core. The model omits their mixing with the bands, and their crystal field. The count is changed on every U at once, so a dilute one's levels may differ."], "by_quantity": ["effective moment of the f ion: the free ion's multiplets, at 300 K", "position of the lowest empty 4f level, valence of the f ion: Hubbard-I limit"], "in_general": "All-electron PBEsol holds the f electrons in the core. Half an electron more or fewer gives the energy to gain or lose one. The free ion's multiplets are added, scaled to the lanthanides' measured spectra and ionisation energies (NIST). Mixing, crystal field and relaxation are left out. The loss energy is within 0.4 eV of EuO's and Ce₂O₃'s measured gaps, the gain energy 1 eV under Eu₂O₃'s (arXiv:1203.6771, cond-mat/0503667). Elk gives the crystal's levels, Quantum ESPRESSO the free ion's level and orbital, and TRIQS its multiplets. Our own scripts integrate the orbital's repulsion, add these up and choose the valence.", "caveats": ["The f level, and any gap that it sets, moves by about 0.3 eV with the size of the sphere in which the f electrons are held.", "Rock-salt UO is known only with some C or N in place of O. This is the ideal pure compound."]}, "notes": ["Hubbard-I limit, from all-electron PBEsol without spin in Elk, with U's 5f electrons held in its core. The model omits their mixing with the bands, and their crystal field. The count is changed on every U at once, so a dilute one's levels may differ."], "caution": "Some of these results are doubtful; see the notes after them.", "structure": {"cell": {"a": 5.926, "b": 3.45, "c": 3.63, "beta": 122.95}, "sites": [["U", "2a", 0, 0, 0], ["O", "2d", 0, 0.5, 0.5]], "relaxed_in": "r²SCAN+U (U = 1 eV on uranium)", "starting_structure": "a calculated one from the Materials Project"}, "values": {"f_ion's_valence_in_the_Hubbard-I_limit": 3, "energy_to_lift_an_f_electron_into_the_empty_bands_in_the_Hubbard-I_limit_in_eV": 0.6, "energy_to_bring_an_electron_from_the_filled_bands_into_the_f_shell_in_the_Hubbard-I_limit_in_eV": 3.4, "gap_in_the_Hubbard-I_limit_where_it_is_zero_or_a_4f_level_sets_it_in_eV": null, "PBEsol_gap_of_the_bands_other_than_f_at_the_valence_in_the_Hubbard-I_limit_in_eV": 0, "free_f_ion's_effective_moment_at_300_K_in_μB": 3.8}, "notes_on_the_results": {"notes": ["U is trivalent here, with three 5f electrons. For each U, it would cost 0.6 eV to lift one into the empty bands and 3.4 eV to bring one in from the filled bands.", "With trivalent U, the other bands are metallic in PBEsol, and the 5f levels lie those distances below and above the Fermi level.", "Before rounding, the two costs add up to 4.0 eV. Of that, +0.7 eV comes from Hund's rules and spin–orbit coupling. The other 3.3 eV is mostly the screened repulsion U between evenly spread 5f electrons, and partly the Fermi level's shift as the other bands fill or empty.", "The free ion's ground multiplet is ⁴I9/2, with g = 0.76 and a saturated moment of 3.4 μB, and the next lies 552 meV higher. Its effective moment at 300 K is 3.8 μB.", "Leaving the ion in an excited multiplet gives further strong peaks, which cost up to 1.6 eV more in inverse photoemission (for the strongest peak).", "5f orbitals mix strongly with their neighbours, and the scaling to measurement is borrowed from the lanthanides, so these energies can be over 1 eV off. In many metals the 5f electrons form bands, which this limit can't describe. Beside anions it can also give too low a valence, which makes a metal of an insulator, so no gap is given."], "on_the_method": {"caveats": ["In many metals the 5f electrons form bands, which this limit can't describe. Beside anions it can also give too low a valence, which makes a metal of an insulator, so no gap is given."]}}, "run_times": {"this_calculation": ["Elk, PBEsol all-electron ground state with f electrons in the core, 5 runs (2 atoms): 25 to 29 s each on 4 vCPUs (AMD EPYC), summing to 2.2 min."]}}